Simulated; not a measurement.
{"formula": "NiS6F2", "space_group": "C2/m", "property": "refractive index and optical absorption", "method": {"name": "r²SCAN+rVV10 by independent particles, moved to HSE06's gap, without excitons, local fields, phonons or spin–orbit coupling", "program": "dft"}, "notes": ["The onsets share the error of HSE06's gap. In our tests on eight compounds of Cr, Fe, Co or Ni without moments, HSE06's gap was always wider than the measured one, by 0.5 to 2.3 eV, about as much as it lay above plain r²SCAN's.", "Coordinates of k are in the reciprocal axes of the conventional cell.", "The remaining notes are on the crystal's structure and ground state.", "The gap in r²SCAN+rVV10 is typically 20 to 30% too narrow, by our tests."], "caution": "Some of these results are doubtful; see the notes after them.", "structure": {"cell": {"a": 7.801, "b": 11.214, "c": 4.044, "beta": 108.67}, "sites": [["Ni", "2a", 0, 0, 0], ["S", "4i", 0.2446, 0, 0.4552], ["S", "8j", 0.1214, 0.3534, 0.6883], ["F", "4g", 0, 0.1592, 0]], "relaxed_in": "r²SCAN+rVV10", "starting_structure": "a calculated one from the Open Quantum Materials Database"}, "values": {"refractive_index_at_long_wavelengths": 2.26, "electronic_permittivity": 5.12, "refractive_index_at_589_nm": 2.37, "refractive_index_at_589_nm_by_polarisation": {"at 9° from c": 2.07, "along b": 2.32, "nearly perpendicular to the bc plane": 2.68}, "birefringence_at_long_wavelengths": 0.543, "birefringence_at_589_nm": 0.612, "abbe_number": 14, "onset_of_direct_absorption_at_1_per_μm_eV": 3.04, "onset_above_band_gap_eV": 0.44, "onset_of_direct_absorption_at_10_per_μm_eV": 3.76, "direct_absorption_at_589_nm_per_μm": 0, "efficiency_of_an_ideal_solar_cell_0.5_μm_thick_by_direct_absorption_percent": 3.7}, "ground_state": {"method": "r²SCAN+rVV10", "program": "dft", "energy_above_hull_meV_per_atom": 211, "magnetic_order": "none"}, "notes_on_the_results": {"notes": ["The shift to HSE06's gap, of 1.58 eV, is probably set by d or f levels. It would then be false for the other transitions, and this spectrum far from the real one.", "Every transition is moved up by 1.58 eV, which makes the least direct gap 2.94 eV, as in HSE06. The band gap in HSE06 is 2.60 eV, and without phonons nothing is absorbed between the two.", "The transition across r²SCAN+rVV10's least direct gap, at a point near k = (0.84, 0, −0.34), is weak: its Kane energy 2|p|²/m is 0.03 eV, as a mean over polarisations. The first transition at that point whose mean Kane energy is 1 eV or more lies 2.01 eV higher.", "Some polarisation reaches 1 per μm at 2.97 eV, and at 3.18 eV all of them do, a spread of 0.21 eV. The first polarisation lies at 31° from a and the last along b, 90° apart.", "Up to 10 eV, the mean ε₂, smoothed, has peaks of 2.6 at 4.0 eV, 6.3 at 5.2 eV, 5.1 at 7.4 eV and 5.2 at 8.8 eV.", "Sunlight (AM1.5G) offers 5.1 mA/cm² above the band gap of 2.60 eV, of which a film 500 nm thick on a mirror, with no reflection at its front, absorbs 1.8 by direct transitions. With only the radiative loss of a perfect absorber with that gap, a film's efficiency would be 3.7%. With so indirect a gap a real film also absorbs with a phonon's help, as silicon does, and could be far more efficient. That is as uncertain as the absorption near the edge.", "The shift exceeds the gap that it corrects, so the strength of the absorption near the edge is uncertain. Local fields would lower the index and the absorption most for light polarised perpendicular to its chains.", "If this gap lies between the filled and the empty d levels of Ni, HSE06 may overstate it, since in pyrite it sets such levels over 1 eV farther apart than GW does (Zhang and Jiang, 2021, Front. Chem. 9, 747972). The onsets would then be too high, and the index too low.", "The remaining notes are on the crystal's structure and ground state.", "The crystal's relaxation began in space group P-1 with 9 atoms in the primitive cell, and ended within 0.03 Å of the higher symmetry of space group C2/m."], "on_the_method": {"known_error": "In our test on pyrite, in which so large a shift was set by d levels, this method put the edge of absorption over 1 eV too high."}}, "run_times": {"this_property": ["HSE06 single point with band energies (9 atoms, 112 k-points, bands at 6 k-points): 42 s on 16 vCPUs (AMD EPYC).", "r²SCAN+rVV10 single point with independent-particle optics, 2 runs (9 atoms, 112 k-points): 25 s (1 k-point for the optics, 18 empty bands) and 3.6 min (39 empty bands) on 4 vCPUs (AMD EPYC).", "Together these used 27 vCPU-minutes."]}}